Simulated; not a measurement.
{"formula": "SrTaF7", "space_group": "P2_1/m", "property": "Seebeck coefficient against doping and temperature", "of": {"carriers": "holes"}, "method": {"name": "Boltzmann equation at a constant relaxation time, on r²SCAN's bands with spin–orbit coupling", "program": "The DFT code and BoltzTraP2 26.3.1"}, "notes": ["BoltzTraP2 interpolated the bands from 58 k-points that symmetry leaves distinct, and misses further points near the edges by about 1 meV.", "Each mass is that of one parabolic band with as many holes and the same conductivity or Seebeck coefficient.", "The values without an axis are for grains of all orientations side by side. In so low a symmetry the axes are the conductivity's principal ones, which are found anew at each doping and temperature.", "While one sign of carrier conducts, the coefficient depends on how the relaxation time changes with energy, and not on its length. The second set of values has scattering in proportion to the density of states, which in doped crystals missed measurements by more, nearly always falling short, and sometimes had the wrong sign.", "Doping only moves the Fermi level in the static crystal's bands, which is crude at 10²¹ per cm³. Phonon drag and polarons are left out, and whether the crystal can be so doped or so heated isn't calculated.", "The remaining notes are on the crystal's structure and ground state.", "The gap of a halide in r²SCAN is typically 25 to 35% too narrow, by our tests."], "caution": "Some of these results are doubtful; see the notes after them.", "values": {"net_doping_per_cm3": [1e+18, 1e+19, 1e+20, 1e+21], "seebeck_coefficient_microvolt_per_K": {"300 K": [709, 511, 316, 148], "600 K": [813, 615, 418, 227], "900 K": [858, 660, 462, 265]}, "seebeck_coefficient_with_scattering_by_density_of_states_microvolt_per_K": {"300 K": [631, 433, 238, 70], "600 K": [738, 540, 342, 155], "900 K": [799, 601, 403, 210]}, "seebeck_coefficient_by_axis_microvolt_per_K": {"best conducting": {"300 K": [706, 508, 313, 141], "600 K": [798, 600, 402, 210], "900 K": [843, 644, 446, 249]}, "second": {"300 K": [712, 514, 322, 181], "600 K": [856, 658, 460, 268], "900 K": [888, 690, 491, 293]}, "third": {"300 K": [717, 518, 321, 123], "600 K": [785, 587, 389, 199], "900 K": [842, 644, 446, 252]}}, "conductivity_over_relaxation_time_1e18_per_ohm_m_s": {"300 K": [0.0048, 0.048, 0.47, 3.9], "600 K": [0.0031, 0.031, 0.31, 2.8], "900 K": [0.0022, 0.022, 0.22, 2.1]}, "conductivity_over_relaxation_time_by_axis_1e18_per_ohm_m_s": {"best conducting": {"300 K": [0.0088, 0.087, 0.85, 7.0], "600 K": [0.0052, 0.052, 0.52, 4.6], "900 K": [0.0034, 0.034, 0.34, 3.2]}, "second": {"300 K": [0.0033, 0.033, 0.32, 2.8], "600 K": [0.0027, 0.027, 0.27, 2.6], "900 K": [0.0023, 0.023, 0.23, 2.2]}, "third": {"300 K": [0.0025, 0.025, 0.24, 1.9], "600 K": [0.0014, 0.014, 0.14, 1.2], "900 K": [0.00088, 0.0088, 0.087, 0.8]}}, "fermi_level_below_the_valence_band_top_eV": {"300 K": [-0.15, -0.09, -0.03, 0.05], "600 K": [-0.37, -0.25, -0.13, -0.01], "900 K": [-0.62, -0.44, -0.26, -0.08]}, "conductivity_mass_in_electron_masses": {"300 K": [5.8, 5.8, 6.0, 7.2], "600 K": [9.1, 9.1, 9.2, 10], "900 K": [13, 13, 13, 14]}, "seebeck_mass_in_electron_masses": {"300 K": [5.3, 5.3, 5.4, 6.0], "600 K": [6.0, 6.0, 6.0, 6.0], "900 K": [5.6, 5.6, 5.6, 5.5]}, "highest_power_factor_over_relaxation_time_1e10_W_per_m_K2_s": {"300 K": 8.5, "600 K": 14, "900 K": 15}, "doping_at_that_power_factor_per_cm3": {"300 K": 1e+21, "600 K": 1e+21, "900 K": 1e+21}, "seebeck_coefficient_at_that_power_factor_microvolt_per_K": {"300 K": 148, "600 K": 227, "900 K": 265}, "gap_of_these_bands_eV": 6.27}, "structure": {"cell": {"a": 4.875, "b": 7.218, "c": 6.718, "beta": 94.29}, "sites": [["Sr", "2e", 0.031, 0.25, 0.3169], ["Ta", "2e", 0.4644, 0.25, 0.7817], ["F", "2e", 0.1671, 0.25, 0.9542], ["F", "2e", 0.5837, 0.25, 0.5053], ["F", "2e", 0.649, 0.25, 0.0514], ["F", "4f", 0.1923, 0.0758, 0.6412], ["F", "4f", 0.3239, 0.5264, 0.2155]], "relaxed_in": "r²SCAN", "starting_structure": "a calculated one from the Materials Project"}, "ground_state": {"method": "r²SCAN", "program": "dft", "energy_above_hull_meV_per_atom": 0, "magnetic_order": "none"}, "notes_on_the_results": {"notes": ["The holes are so heavy that they may hop rather than move in bands, which the calculation assumes.", "The bands have a gap of 6.27 eV, against a gap of 6.31 eV without spin–orbit coupling.", "Within 0.3 eV of their top, the valence bands have maxima at Γ (one valley), at Γ (one valley, 0.11 eV lower), at a point near k = (0, 0.25, 0) (2 valleys, 0.18 eV lower) and at the zone-boundary point k = (0, 0, 0.5) (one valley, 0.22 eV lower). Here k is in the reciprocal axes of the conventional cell. Valleys with a barrier of under 15 meV between them count as one.", "The highest power factor is sought among the dopings of 10¹⁷ to 10²¹ per cm³ that give the coefficient the carriers' own sign, and leave the Fermi level within 0.5 eV of the gap. At 300, 600 and 900 K it is still rising at one of those limits."], "on_the_method": {"known_error": "In our only tests with gaps over 1 eV in r²SCAN, on three oxides and TiCoSb, whose gaps reach 2.2 eV, it fell short of all 14 measured coefficients, typically by a third."}}, "run_times": {"this_property": ["r²SCAN+SOC single point with band energies, 2 runs (18 atoms, 40 k-points): 23 s (bands at 40 k-points) and 24 s (bands at 58 k-points) on 16 vCPUs (AMD EPYC).", "BoltzTraP2, band interpolation and Boltzmann transport (18 atoms, 19 bands, 58 irreducible k-points): 5 s on 4 vCPUs (AMD EPYC).", "BoltzTraP2, band interpolation and search for valleys (18 atoms, 19 bands, 58 irreducible k-points): 2 s on 4 vCPUs (AMD EPYC).", "Together these used 13 vCPU-minutes."]}}